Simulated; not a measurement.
{"property": "capture of carriers at a defect's level", "host": "Hf₀.₅Zr₀.₅O₂ in hafnia's polar orthorhombic form, with Hf and Zr in alternate (001) planes", "formula": "HfZrO4", "space_group": "Pc", "defect": "Al on a site of Zr next to Mg on a site of Hf", "symbol": "Al_Zr–Mg_Hf", "level": "(0/-1)", "method": "Every value is calculated by DFT, and not measured, in our plane-wave PAW DFT code. Each is under its method's name: the screened hybrid HSE06; DD-r²SCAN, which is r²SCAN with a share of 1/ε∞ = 0.205 of unscreened exact exchange; the middle-range hybrid HISS; or plain r²SCAN, whose gap is too narrow. The cell has 144 sites, on r²SCAN's lattice, with one mean-value k-point and smooth cutoffs centred on 510 eV (HSE06 and HISS) and 540 eV (DD-r²SCAN and r²SCAN). Each charge's start came from a search of many sites, shapes and spins in r²SCAN and HSE06, on an earlier build. HSE06 relaxed those starts. To find two states that a downhill path joins, one charge's structure is then given the other charge and relaxed. Each method relaxed both states at those spins, and followed each along the line through the minima, with closed shells kept unpolarised. Lower electronic states were searched for at both minima's structures, and not at the other points. The points take a looser SCF tolerance than the default, which moved a test's energy by under 0.2 meV. Where the carrier leaves its orbital on the defect, the difference of the two curves is extended as a straight line. Levels have Kumagai and Oba's correction (Phys. Rev. B 89, 195205), and count from that method's own band edges. The ions beyond the cell are added, as a second vibration that a point charge displaces, to the relaxation energies, Huang–Rhys factors, light, barriers and cross-sections. Cross-sections follow Alkauskas, Yan and Van de Walle (Phys. Rev. B 90, 075202), on each method's anharmonic curves. All take HSE06's electron–phonon coupling with the bands within 26 meV of the edge, uncorrected for the cell's charge, and a point charge's Sommerfeld factor at HSE06's harmonic mean mass. That analysis is by our own code. There is no spin–orbit coupling, dispersion term, vibrational entropy or narrowing of the gap by vibrations.", "lab_check": {"result": "This kind missed most of the marks that were set before it was compared with measurements. Only its levels passed. The figures are HSE06's, mostly for Si, Ge and GaN, and no gate oxide or silicon nitride was checked.", "levels": "Passed in HSE06 and DD-r²SCAN, and missed in the other two. 55 of 57 were found, and missed by 0.13 eV on average (10% of the gap), and by up to 0.67. DD-r²SCAN's missed by 0.13, HISS's by 0.18 and r²SCAN's by 0.28. Differences within a host missed by 0.14 eV, which is 90% of their mean size, though those over 0.2 eV had the right sign in 93% of pairs. The only three in oxides (Ga₂O₃ and ZnO) were all about 0.4 eV too shallow (34 to 71% of their depth). HSE06's gaps of GaN and AlN are 8% too narrow, and the other hybrids' 5 to 16% too wide. Oxides' gaps may be further off.", "relaxation_energies": "Missed. 20 were too large by 0.17 eV on average (53% of the measured mean), as an offset and not a factor, and the other hybrids' were larger still. In GaN about 0.07 eV of that comes from how the measured ones are defined. Changes within a host were good to 28%, and those over 0.1 eV had the right sign in 96% of pairs. Ten phonon energies were 37% too low, largely as they leave out the ions beyond the cell.", "light": "Missed. All 16 energies were too low, by 0.45 eV on average (17%; DD-r²SCAN's missed by 12% and HISS's by 11%) and by up to 1.3 in ZnO, though changes over 0.2 eV within a host all had the right sign. Ten widths in GaN were within 11% on average, but their order was unreliable.", "cross_sections": "Missed badly. 30 of 44 got a value. The 16 that release under three times their relaxation energy were off by a median factor of 10, and by up to 10⁵. The other 14 were off by a median factor of about 6,000, and by up to 10¹⁰ or more, nearly all too low, as were all 7 at attractive centres.", "barriers": "Missed. The cross-sections' own had a value for only 11, which missed by 0.02 eV on average, or as much as their size. Of the 16 classical barriers on the curves, 8 were under 0.1 eV, and the rest were 0.12 to 2.3 eV. So a high barrier or a small cross-section here doesn't show that the real capture is slow."}, "known_error": "A random sample, of 69 levels of 25 defects, was repeated in HSE06 in a cell about twice as large, at one k-point. In gaps over 2 eV the levels moved by 0.3% of the gap on average, the relaxation energies by 1.5% of their mean and the barriers by 5% of theirs. In narrower gaps those were 1.3%, 7% and 27%, the last mostly in a few cases. Cross-sections typically moved under twofold, but at worst by over 10⁵ (in Ge). By the later, fuller set of those repeats, about one in nine distances between the minima, and one in seven Huang–Rhys factors, moved by 10% or more. Searching 26 crossings in all coordinates changed their barriers by about 20% of their mean, and lowered 5 by over 0.1 eV. In a small cell, VASP's HSE06 repeated 172 sums of the two relaxation energies to 0.3% of their mean in the wider gaps, and to 0.5% in the narrower. In one more it ended in another electronic state, and was 55% higher. A barrier that rests on an extended curve is rough. Searching 61 defects again, with three times the random moves, found a lower state at 7 of their 183 stable charges (4%).", "definitions": "Q is the mass-weighted distance along the straight line from the higher charge's minimum (x = 0) to the lower's (x = 1). A charge's relaxation energy is its energy at the other's structure above its own minimum. Its phonon energy is from the cell's curvature along Q about that minimum, and its Huang–Rhys factor counts the phonons in its relaxation. A barrier on the curves is the least classical energy at which the two states meet, with the carrier at its band's edge. Tunnelling or a crossing off the line can make a real activation energy far lower, and a repulsive centre's field adds to it. Marcus's is (released − λ)²/4λ, for the mean relaxation energy λ, where the two are within twofold. A capture is inverted if it releases more than the final charge's relaxation energy. Light's energies are vertical ones, between the level and that band's edge. They're given where they lie in the gap and both charges keep the carrier on the defect, and don't show that it glows. A width is at half height, for a Gaussian. It takes one vibration along the line for all those in the cell, and so is narrower than they would give wherever soft and stiff ones both take part. A cross-section is for direct capture by many phonons alone, into one final structure, and is the coefficient over √(3kT/m), with the density-of-states mass. It leaves out capture through excited or hydrogen-like states, other vibrations, Auger capture and light, so a real one can be far larger. The carrier is taken to be in its band, though many oxides trap holes by themselves. A host's atom between the sites, with an empty site beside it, has sometimes just swung aside by about 1 Å, with its bonds whole. A small v is a vacancy.", "notes_with_values_in_HSE06_unless_they_name_another_method": ["In this host HSE06 traps a hole with no defect, about 0.35 eV from its band's edge. So a defect binds one only by as much as its level is deeper than that.", "Some of these results are doubtful; see the notes after them."], "band_gap_eV": {"HSE06": 5.62, "DD-r²SCAN": 6.33, "HISS": 6.49, "r²SCAN": 4.47}, "level_above_valence_band_eV": {"HSE06": 1.09, "DD-r²SCAN": 1.52, "HISS": 1.68, "r²SCAN": 0.42}, "distance_between_the_minima_u½Å": {"HSE06": 2.64, "DD-r²SCAN": 2.67, "HISS": 2.71, "r²SCAN": 2.39}, "longest_move_of_an_atom_Å": {"HSE06": 0.18, "DD-r²SCAN": 0.2, "HISS": 0.22, "r²SCAN": 0.14}, "part_of_each_relaxation_energy_from_ions_beyond_the_cell_eV": 0.29, "states": [{"charge": 0, "net_spin_μB": 1, "structure_in_HSE06": "One O lies between the sites, with 1 O at 1.43 Å, 1 Al at 1.91 Å and 1 Hf at 2.13 Å. One Mg lies on a 7-fold site of Hf, with 6 O at 2.00 to 2.32 Å. One Al lies 0.39 Å from a 7-fold site of Zr, with 6 O at 1.84 to 2.01 Å. A 4-fold site of O is empty, 1.44 Å from the O, 2.36 Å from the Mg and 2.47 Å from the Al.", "relaxation_is_a_rough_one_from_an_extended_curve_in": "HSE06 and r²SCAN", "relaxation_energy_eV": {"HSE06": 1.29, "DD-r²SCAN": 1.36, "HISS": 1.58, "r²SCAN": 0.98}, "phonon_energy_meV": {"HSE06": 36, "DD-r²SCAN": 36, "HISS": 38, "r²SCAN": 33}, "Huang_Rhys_factor": {"HSE06": 32.0, "DD-r²SCAN": 33.0, "HISS": 37.0, "r²SCAN": 25.0}}, {"charge": -1, "net_spin_μB": 0, "structure_in_HSE06": "One O lies between the sites, with 1 O at 1.43 Å, 1 Al at 1.90 Å and 1 Hf at 2.13 Å. One Mg lies on a 7-fold site of Hf, with 6 O at 2.01 to 2.51 Å. One Al lies 0.39 Å from a 7-fold site of Zr, with 6 O at 1.84 to 2.10 Å. A 4-fold site of O is empty, 1.44 Å from the O, 2.29 Å from the Mg and 2.44 Å from the Al.", "relaxation_energy_eV": {"HSE06": 1.51, "DD-r²SCAN": 1.56, "HISS": 1.66, "r²SCAN": 1.3}, "phonon_energy_meV": {"HSE06": 41, "DD-r²SCAN": 42, "HISS": 43, "r²SCAN": 40}, "Huang_Rhys_factor": {"HSE06": 33.0, "DD-r²SCAN": 34.0, "HISS": 35.0, "r²SCAN": 29.0}}], "electron_capture": {"reaction": "Al_Zr–Mg_Hf(0) + e⁻ → Al_Zr–Mg_Hf(-1)", "centre": "neutral", "energy_released_eV": {"HSE06": 4.53, "DD-r²SCAN": 4.81, "HISS": 4.82, "r²SCAN": 4.05}, "Marcus's_barrier_eV": {"HSE06": 1.75, "DD-r²SCAN": 1.92, "HISS": 1.58, "r²SCAN": 1.86}, "emitted_light_eV": {"HSE06": 3.02, "DD-r²SCAN": 3.25, "HISS": 3.16, "r²SCAN": 2.75}, "its_width_at_0_K_eV": {"HSE06": 0.62, "DD-r²SCAN": 0.62, "HISS": 0.64, "r²SCAN": 0.6}, "absorbed_light_that_frees_the_carrier_eV": {"DD-r²SCAN": 6.17, "HISS": 6.4}, "doubts_on_the_cross_section": "In HSE06 the capture releases over three times its relaxation energy, where one vibration gives far too little, and other routes usually take over. The coupling along the line is very weak, as it is where symmetry forbids it, so other vibrations, or a band just past the edge, may carry the capture.", "direct_multiphonon_cross_section_at_300_K_cm²": {"HSE06": "under 1e-24", "DD-r²SCAN": "under 1e-24", "HISS": "under 1e-24", "r²SCAN": "under 1e-24"}, "in_HSE06": {"coupling_eV_per_u½Å": 0.0021, "coupling_taken_at": "Al_Zr–Mg_Hf(0)", "Sommerfeld_factor_at_300_K": 1.0}}, "hole_capture": {"reaction": "Al_Zr–Mg_Hf(-1) + h⁺ → Al_Zr–Mg_Hf(0)", "centre": "attractive", "energy_released_eV": {"HSE06": 1.09, "DD-r²SCAN": 1.52, "HISS": 1.68, "r²SCAN": 0.42}, "barrier_rests_on_an_extended_curve_in": "HSE06, DD-r²SCAN, HISS and r²SCAN", "barrier_on_the_curves_eV": {"HSE06": 0.01, "DD-r²SCAN": 0.0, "HISS": 0.0, "r²SCAN": 0.09}, "Marcus's_barrier_eV": {"HSE06": 0.02, "DD-r²SCAN": 0.0, "HISS": 0.0, "r²SCAN": 0.11}, "emitted_light_eV": {"DD-r²SCAN": 0.16, "HISS": 0.09}, "absorbed_light_that_frees_the_carrier_eV": {"HSE06": 2.6, "DD-r²SCAN": 3.08, "HISS": 3.33, "r²SCAN": 1.72}, "doubts_on_the_cross_section": "A value over 1.7e-14 cm² passes what s-wave scattering allows at 300 K, so it only shows that the capture is very fast.", "direct_multiphonon_cross_section_at_300_K_cm²": {"HSE06": 1.8e-13, "DD-r²SCAN": 2.3e-13, "HISS": 2.4e-13, "r²SCAN": 8.4e-15}, "its_range_among_the_hybrids_in_decades": 0.1, "in_HSE06": {"coupling_eV_per_u½Å": 0.036, "coupling_taken_at": "Al_Zr–Mg_Hf(0)", "Sommerfeld_factor_at_300_K": 9.0, "coefficient_at_300_K_cm³_per_s": 1.3e-06, "cross_section_cm²": {"150 K": 3.9e-13, "450 K": 1.1e-13}, "its_activation_energy_near_300_K_eV": -0.03}}, "agreement_between_methods": {"the_level_lies": {"in the gap's lower half": "HSE06, DD-r²SCAN, HISS and r²SCAN"}, "the_lower_barrier_on_the_curves_is": {"the hole's": "HSE06, DD-r²SCAN, HISS and r²SCAN"}, "the_electron's_capture_is": {"inverted": "HSE06, DD-r²SCAN, HISS and r²SCAN"}, "the_hole's_capture_is": {"not inverted": "HSE06 and r²SCAN", "inverted": "DD-r²SCAN and HISS"}, "range_of_λ_among_the_hybrids_as_percent_of_its_mean": 15}, "atoms_in_HSE06": {"orbital_that_takes_the_carrier": "By Löwdin's projections at x = 0.5 and one k-point, which can make like atoms differ, it has 64% on O6 (mostly p) and 15% on O4 (mostly p), and 2% on the half of the atoms that is furthest from the defect.", "bonds_and_near_distances_that_change_most_Å_from_0_to_-1": ["O6–Zr2 2.231 → 1.998", "O12–Mg1 2.316 → 2.515", "O6–Mg1 2.288 → 2.122", "O14–Zr2 2.170 → 2.334", "O5–Al1 1.932 → 2.078", "Zr1–O4 2.211 → 2.109"], "columns": "atom | place at x = 0, in Å from the defect's middle | move to x = 1, in Å | moments at x = 0 and 1, in μB | Bader charges likewise", "nearest_atoms": ["O1 | 1.07 -0.36 -0.03 | -0.01 0.03 -0.01 | 0.00 0.00 | -0.75 -0.77", "Mg1 | -1.57 0.57 -1.42 | 0.06 0.08 0.15 | 0.00 0.00 | 1.77 1.77", "Al1 | 0.77 0.67 1.54 | -0.08 0.10 -0.09 | 0.01 0.00 | 2.59 2.59", "O2 | 2.48 -0.58 -0.12 | -0.01 0.02 0.00 | 0.00 0.00 | -0.77 -0.77", "O3 | 0.24 1.50 3.10 | 0.00 0.01 -0.02 | 0.00 0.00 | -1.48 -1.49", "O4 | 1.52 2.13 0.62 | 0.12 0.03 0.00 | 0.14 0.00 | -1.41 -1.47", "O5 | 2.12 -0.41 2.40 | 0.00 0.01 -0.01 | 0.00 0.00 | -1.47 -1.45", "O6 | -0.80 1.42 0.56 | -0.08 0.02 0.04 | 0.76 0.00 | -0.96 -1.50", "O7 | -2.48 2.19 -2.15 | 0.00 -0.01 0.01 | 0.00 0.00 | -1.41 -1.42", "O8 | -0.47 -0.74 2.25 | 0.00 -0.04 0.02 | 0.01 0.00 | -1.47 -1.46", "O9 | -2.71 -0.57 -0.06 | -0.06 -0.03 -0.01 | 0.02 0.00 | -1.42 -1.42", "Hf1 | 1.17 -1.96 -1.44 | 0.00 0.01 0.00 | 0.00 0.00 | 2.75 2.74", "O10 | 0.18 1.58 -2.16 | 0.02 0.01 0.01 | 0.01 0.00 | -1.37 -1.38", "O11 | -0.43 -0.94 -2.46 | 0.00 0.01 0.02 | 0.00 0.00 | -1.44 -1.44", "O12 | -3.17 -0.57 -2.65 | -0.02 -0.02 -0.02 | 0.00 0.00 | -1.39 -1.37", "Zr1 | 3.38 3.15 1.24 | 0.02 -0.01 -0.01 | 0.01 0.00 | 2.73 2.73", "Zr2 | -1.88 3.25 1.22 | 0.07 -0.15 -0.03 | 0.00 0.00 | 2.74 2.72", "O13 | 4.26 1.51 0.43 | 0.04 0.00 -0.02 | 0.00 0.00 | -1.37 -1.37", "O14 | -3.11 4.54 2.46 | -0.01 0.01 0.02 | 0.00 0.00 | -1.38 -1.39"]}, "curves_in_HSE06": {"columns": "x | Q in u½Å | the cell's energy in eV above its own minimum, of Al_Zr–Mg_Hf(0) | of Al_Zr–Mg_Hf(-1). Brackets mark a point that the curve leaves out, as one charge's electrons are changing their state there or before it, and a dash one that wasn't obtained.", "points": ["-1.55 | -4.08 | 2.614 | 7.067", "-1.15 | -3.02 | 1.407 | 5.106", "-0.75 | -1.99 | 0.603 | 3.499", "-0.37 | -0.97 | 0.142 | 2.194", "0.00 | 0.00 | 0.000 | 1.219", "0.25 | 0.66 | 0.065 | 0.706", "0.50 | 1.32 | 0.259 | 0.324", "0.75 | 1.98 | 0.568 | 0.084", "1.00 | 2.64 | (0.929) | 0.000", "1.33 | 3.50 | (1.164) | 0.156", "1.63 | 4.30 | – | 0.621", "1.93 | 5.09 | – | 1.424", "2.22 | 5.86 | – | 2.630"]}, "host_crystal": {"primitive_cell_Å": ["0.0000 5.0511 0.0000", "-0.0077 0.0000 5.0781", "5.2654 0.0000 -0.0080"], "supercell_matrix": [[-2, 1, -1], [1, -2, -1], [-1, -2, 1]], "nearest_image_Å": 12.5, "means_over_directions_in_r²SCAN": {"optical_permittivity": 4.88, "static_permittivity": 23.6, "mean_longitudinal_optical_phonon_meV": 83}, "masses_of_one_band_and_valley_in_HSE06": {"electron": {"density_of_states": 1.8, "harmonic_mean": 1.8}, "hole": {"density_of_states": 2.5, "harmonic_mean": 1.7}}}, "notes_on_the_results": {"notes_with_values_in_HSE06_unless_they_name_another_method": ["This Al_Zr–Mg_Hf(0) lies 0.37 eV above the lowest that was found at that charge, and so is metastable. The level between the two charges' lowest states is at 1.22 eV from the valence band's edge.", "This Al_Zr–Mg_Hf(-1) lies 0.24 eV above the lowest that was found at that charge, and so is metastable. The level between the two charges' lowest states is at 1.22 eV from the valence band's edge.", "In DD-r²SCAN the carrier changes its orbital on the defect between the minima. The curves keep to one orbital, so barriers beyond that change are less sure."]}, "run_times": ["HSE06 relaxation and search for lower electronic states in our DFT code, 4 runs (144 atoms): 31 to 45 s each on one H100.", "HSE06 in our DFT code: both charges' relaxations, the points of both curves, and the searches for lower electronic states (144 atoms): 217 s on one H100.", "HSE06 relaxation of the perfect supercell, and band edges in the primitive cell, in our DFT code (144 atoms): 24 s on one H200.", "HSE06 electron–phonon couplings with the band edges in our DFT code (144 atoms): 155 s on one H100.", "DD-r²SCAN in our DFT code: both charges' relaxations, the points of both curves, and the searches for lower electronic states (144 atoms): 328 s on one H100.", "DD-r²SCAN relaxation of the perfect supercell, and band edges in the primitive cell, in our DFT code (144 atoms): 24 s on one H200.", "HISS in our DFT code: both charges' relaxations, the points of both curves, and the searches for lower electronic states (144 atoms): 364 s on one H100.", "HISS relaxation of the perfect supercell, and band edges in the primitive cell, in our DFT code (144 atoms): 34 s on one H200.", "r²SCAN in our DFT code: both charges' relaxations, the points of both curves, and the searches for lower electronic states (144 atoms): 1,082 s on 32 vCPUs (AMD EPYC 9755).", "r²SCAN relaxation of the perfect supercell, and band edges in the primitive cell, in our DFT code (144 atoms): 17 s on 32 vCPUs (AMD EPYC)."]}